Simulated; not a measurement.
{"formula": "CaMn4O8", "space_group": "R-3m", "property": "optical response and colour of a metal", "method": {"name": "r²SCAN+U (U = 1.7 eV on Mn)", "program": "dft", "known_error": "In our tests on 21 metals, its reflectance near 633 nm missed the measured one by 4 percentage points in the median, but by 19 to 28 in copper, TiN and AuAl₂, and in an earlier test by 38 in VN."}, "notes": ["The spectrum is that of independent particles, without local fields or spin–orbit coupling. The free electrons' damping isn't calculated, but taken as 0.1 eV. The transitions between bands are smeared by 0.1 eV, and their lifetimes, which would smooth peaks and dips, are left out.", "A reflectance is a flat surface's at normal incidence, and the colour is that of its mirror reflection in daylight. They and ε are means over polarisations. The film is free-standing and has that mean ε, and the sunlight is AM1.5G. The sphere is far smaller than the wavelength, and a value for a range is a mean over photon energy.", "These are the figures of the magnetic order that is given, and can change much with that order. The plasma energy and colour can be far off if the moments are false.", "The remaining notes are on the crystal's structure and ground state.", "r²SCAN+U can choose the wrong magnetic order, or give one to a crystal that really has none."], "caution": "Some of these results are doubtful; see the notes after them.", "structure": {"cell": {"a": 5.855, "c": 16.826}, "sites": [["Ca", "3a", 0, 0, 0], ["Mn", "3b", 0, 0, 0.5], ["Mn", "9d", 0.5, 0, 0.5], ["O", "6c", 0, 0, 0.2247], ["O", "18h", 0.1518, 0.8482, 0.1064]], "relaxed_in": "r²SCAN+U (U = 1.7 eV on Mn)", "starting_structure": "a calculated one from the Alexandria database"}, "values": {"unscreened_plasma_energy_of_free_electrons_eV": null, "polarisation_of_plasmon_and_onset": "none, as they are those of the mean ε", "lowest_plasmon_eV": null, "interband_onset_eV": 0.99, "reflectance_percent": {"450 nm": 24, "550 nm": 17, "633 nm": 16, "650 nm": 17}, "permittivity_at_633_nm": {"ε1": 5.3, "ε2": 1.1}, "interband_ε2": {"0.5 eV": 0.12, "0.75 eV": 0.04, "1 eV": 1.1, "1.25 eV": 2.3, "1.5 eV": 1.6, "2 eV": 0.94, "3 eV": 4.8, "5 eV": 5.1}, "colour_CIELAB": {"L*": 49, "a*": 2, "b*": -12, "C*": 13}, "sunlight_absorbed_by_an_opaque_piece_percent": 82, "daylight_through_a_10_nm_film_percent": 89, "width_of_hyperbolic_range_eV": 0.0, "absorption_of_a_small_sphere_in_water_um2_per_um3": {"400 to 700 nm": 2.4, "700 to 1350 nm": 2.2}, "mean_interband_ε2_from_800_to_2500_nm": 1.1}, "ground_state": {"method": "r²SCAN+U", "program": "dft", "energy_above_hull_meV_per_atom": 77, "magnetic_order": "ferrimagnetic", "kind_of_order_is_decided_in_this_method": false}, "notes_on_the_results": {"notes": ["In this method it is a semimetal, whose few free carriers depend on how the Fermi level is smeared. Their plasma energy comes out about 0.6 eV (0.6 across c and 0.4 along c), which is too rough to count as a value, and the plasmon gets none either.", "Up to 8 eV, the mean ε₂ of the transitions between bands has local peaks of 2.9 at 1.2 eV, 6.5 at 3.8 eV, 5.6 at 5.1 eV and 4.0 at 7.1 eV. It first reaches 1 at 0.99 eV.", "At 633 nm, depending on the polarisation, it reflects 18% across c and 14% along c, a contrast of 4 points.", "Between 0.5 and 5 eV, a small sphere of it in water absorbs with its most prominent peak at 4.68 eV, where its cross-section for each volume is 39 μm² per μm³ and ε is 2.3 + 5.4i for the polarisation that absorbs most. The sphere's plasmon needs ε₁ near −3.5 and a small ε₂.", "From 6.16 eV to 6.24 eV, ε₁ is negative for one polarisation and positive for another. But to count as hyperbolic it has to be larger in size than ε₂ in both, and no such range is 0.05 eV wide. Within that stretch it comes nearest at 6.20 eV, where ε is −0.06 + 4.2i across c and 4.0 + 3.0i along c.", "The remaining notes are on the crystal's structure and ground state.", "Another structure of this formula, one from the Materials Project in space group P-1, lies 33 meV per atom below the crystal.", "The magnetic order is undecided, since the lowest states are too close to rank with confidence.", "The crystal comes out as a metal with its U, which suits insulators: a U favours moments, and an order of charges or orbitals that would open a gap can be missed."]}, "run_times": {"this_property": ["r²SCAN+U single point with independent-particle optics (13 atoms, 784 k-points, 140 bands, k·p interpolation between the k-points, spin-polarised): 84 s on 16 vCPUs (AMD EPYC)."]}}